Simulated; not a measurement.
{"formula": "Ca2LaFe3O8", "space_group": "Pmc2_1", "property": "effective masses", "method": {"name": "r²SCAN+U without spin–orbit coupling or phonons, as the bare bands' conductivity masses, averaged over each edge's carriers at 300 K", "program": "The DFT code and BoltzTraP2 26.3.1"}, "notes": ["A carrier's mass is the harmonic mean over directions.", "The distance to the next band is the least at one k-point, among the states within 0.1 eV of the edge.", "The moments are held in their order, which a real crystal may have lost at 300 K. Another order, even of nearly the same energy, can halve or double a heavy mass.", "Values are capped at 50 mₑ. A heavier mass is only rough, and the interpolation's noise can make it far too light.", "These masses can depend strongly on the U, and with the same U two codes differed by a quarter in one of our tests. Real carriers in such a crystal may hop as small polarons, which are left out.", "The remaining notes are on the crystal's structure and ground state.", "In our tests on oxides, the gap in r²SCAN with a U missed measured ones by 0.5 eV on average, and was about as often too wide as too narrow.", "r²SCAN+U can choose the wrong magnetic order, or give one to a crystal that really has none."], "caution": "Some of these results are doubtful; see the notes after them.", "values": {"electron_mass_mₑ": 14, "electron_masses_by_direction_mₑ": {"along c": 5.0, "along b": "over 50", "along a": "over 50"}, "electron_density_of_states_mass_mₑ": 12, "effective_density_of_conduction_states_at_300_K_per_cm3": 1.1e+21, "distance_to_the_next_conduction_band_of_its_spin_eV": 0.0, "hole_mass_mₑ": 0.95, "hole_masses_by_direction_mₑ": {"along c": 0.53, "along b": 0.79, "along a": "over 50"}, "hole_density_of_states_mass_mₑ": 2.3, "effective_density_of_valence_states_at_300_K_per_cm3": 8.9e+19, "distance_to_the_next_valence_band_of_its_spin_eV": 0.0}, "structure": {"cell": {"a": 11.225, "b": 5.586, "c": 5.513}, "sites": [["Ca", "4c", 0.3158, 0.2269, 0], ["La", "2a", 0, 0.241, 0.0608], ["Fe", "2b", 0.5, 0.3145, 0.4804], ["Fe", "4c", 0.1768, 0.2601, 0.5332], ["O", "2a", 0, 0.3253, 0.5241], ["O", "2b", 0.5, 0.3788, 0.1379], ["O", "4c", 0.1485, 0.0244, 0.81], ["O", "4c", 0.2019, 0.4689, 0.2536], ["O", "4c", 0.358, 0.1708, 0.5684]], "relaxed_in": "r²SCAN+U (U = 2.5 eV on Fe)", "starting_structure": "a calculated one from the Open Quantum Materials Database"}, "ground_state": {"method": "r²SCAN+U", "program": "dft", "energy_above_hull_meV_per_atom": 0, "magnetic_order": "antiferromagnetic"}, "notes_on_the_results": {"notes": ["Electrons: 4.95 mₑ along c, 180 along b and over 5900 along a, with a harmonic mean of 14.4. Their density-of-states mass, with all bands and valleys, is 12.4 mₑ. Two bands of one spin meet at the edge, to within 5 meV.", "Holes: 0.53 mₑ along c, 0.79 along b and 1200 along a, with a harmonic mean of 0.95. Their density-of-states mass, with all bands and valleys, is 2.32 mₑ. Two bands of one spin meet at the edge, to within 5 meV.", "The magnetic cell is twice as large as the crystal's primitive cell. That folds the bands, so the next band can be the same one, brought from another wavevector."], "on_the_method": {"known_error": "We have no test on magnets or on bands as narrow as its electrons', whose masses depend strongly on the functional and the U, and whose real carriers often hop as small polarons."}}, "run_times": {"this_property": ["r²SCAN+U single point with band energies, 8 runs (56 atoms, 64 k-points, spin-polarised): from 57 s (bands at 2 k-points) to 8.6 min (bands at 160 k-points) on 16 vCPUs (AMD EPYC), summing to 40 min.", "BoltzTraP2, band interpolation and Boltzmann transport (56 atoms, 48 bands, 189 irreducible k-points): 7 s on 4 vCPUs (AMD EPYC).", "Together these used 11 vCPU-hours."]}}